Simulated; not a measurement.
{"formula": "PuMg2Sb2", "space_group": "P-3m1", "property": "magnetic ground state among collinear orders", "method": {"name": "r²SCAN+rVV10", "program": "dft", "known_error": "On compounds of Ce, Yb and the actinides in our tests, it told rightly whether a magnet has a net moment or is an antiferromagnet in 29 of 41, and gave moments to 30 of 43 that have no magnetic order."}, "notes": ["The moments are spins alone, and a site's is that within a sphere whose radius is about 0.4 of its atom's shortest bond.", "The values with spin–orbit coupling rest on a further run, with no atom moved and the spins started along c. All the others leave it out. A small change in an actinide's spin doesn't show that the coupling matters little.", "The polarisation is averaged over about 0.1 eV.", "A partly filled 5f shell has several states in r²SCAN, and a calculation can end in one that is up to 0.1 eV per atom above the lowest, with another gap and another ranking of the magnetic orders. In our tests, r²SCAN's volumes for metals with moments on plutonium ran from 6% too small to 10% too large.", "The moments on plutonium are the spins alone, without the orbital moment, which opposes the spin and is usually as large or larger. The real moments on plutonium, and their order, may be quite different, and in many such metals they vanish. With five 5f electrons plutonium's real moment is about 1 μB at most, and with six it is zero, so a larger spin here doesn't mean a larger real moment.", "r²SCAN+rVV10 can give a metal moments that are too large, or that the real one lacks, and can choose the wrong order."], "caution": "Some of these results are doubtful; see the notes after them.", "structure": {"cell": {"a": 4.654, "c": 7.452}, "sites": [["Pu", "1a", 0, 0, 0], ["Mg", "2d", "1/3", "2/3", 0.3645], ["Sb", "2d", "1/3", "2/3", 0.7546]], "relaxed_in": "r²SCAN+rVV10", "starting_structure": "a calculated one from the Open Quantum Materials Database"}, "values": {"magnetic_order": "ferromagnetic", "kind_of_order_is_decided_in_this_method": true, "net_moment_μB_per_formula_unit": 5.99, "magnetisation_T": 0.5, "site_moments_μB": {"Pu": 5.44, "Sb": -0.04}, "spin_polarisation_at_fermi_level_percent": 96, "with_spin_orbit": {"sizes_of_spin_moments_μB": {"Pu": 5.22}, "net_spin_moment_μB_per_formula_unit": 5.83}, "without_it_on_the_same_k_points": {"sizes_of_spin_moments_μB": {"Pu": 5.44}, "net_spin_moment_μB_per_formula_unit": 6.0}, "list_of_orders": [{"order": "parallel spins", "energy_meV_per_magnetic_atom": 0}, {"order": "spins opposed in none of the Pu–Pu pairs at 4.65 Å and all at 7.45 Å", "energy_meV_per_magnetic_atom": 7.4}, {"order": "spins opposed in 1/3 of the Pu–Pu pairs at 4.65 Å and none at 7.45 Å", "energy_meV_per_magnetic_atom": 66}, {"order": "spins opposed in 2/3 of the Pu–Pu pairs at 4.65 Å and all at 7.45 Å", "energy_meV_per_magnetic_atom": 93}]}, "ground_state": {"method": "r²SCAN+rVV10", "program": "dft", "energy_above_hull_meV_per_atom": 0}, "notes_on_the_results": {"notes": ["By their coarse meshes of k-points, the list's energies can be several meV off.", "This is the lowest state found from five collinear starts. The list's distances and energies, per Pu, are from rougher runs with fewer k-points, on the structure relaxed from parallel spins. With the full k-points, and relaxed only where that promised a gain, the best other state lies 7.8 meV per Pu higher. The list leaves out further states, from +97 up.", "The minority spin has a gap of 1.19 eV, with the Fermi level within 0.05 eV of its upper edge. DFT can miss strong correlation in the 5f bands of plutonium, so the real states at the Fermi level may be quite different."]}}